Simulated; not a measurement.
{"formula": "SrCr4Se8", "space_group": "R-3m", "property": "lattice thermal conductivity", "of": {"temperature_K": 600}, "method": {"name": "the phonons' Boltzmann equation with three-phonon, four-phonon and isotope scattering but none by electrons or spins, and wave-like tunnelling between branches, on forces from r²SCAN+rVV10", "program": "The DFT code, phono3py 4.13 and FourPhonon 1.3, with our own scripts for the force constants", "known_error": "In our test on six metals, against the lattice's part in published calculations that have the electrons' scattering, three came within 15% and three were about 2 to 4 times too high, and four carbides and nitrides that we checked for their high values were 4 to 9 times too high."}, "notes": ["The crystal is taken as perfectly ordered, and any mixing of its elements on one kind of site, as in a solid solution, would usually lower the conductivity, and greatly if their masses differ widely.", "The conductivity is a mean over directions, for the perfect lattice as it is at 0 K, whether or not that survives to this temperature.", "The force constants were fitted to the forces in 88 randomly displaced supercells, without the long-range forces of Born charges, which need a gap.", "The forces are those of the ferromagnetic state that was calculated, at 0 K. Heat that the spins carry is left out, and so is their scattering of phonons. That scattering would lower the lattice's part, above all where the spins are disordered.", "The strongest bonds set the cubic forces' share, which says little of a loosely held atom.", "The carriers' medians are weighted by the heat that each mode carries, and that of the free path needn't be the product of the other two. These medians follow whichever modes still carry the heat, so more scattering can raise them.", "The carriers' speed along a direction is only its part that way, and the figures that name no direction are of the mean.", "Branches are counted from the lowest at each wavevector.", "The phonons' mesh has 729 wavevectors, and a listed mode's share of the heat is that of all its equivalent wavevectors together. The modes nearest Γ also stand for the longer waves that the mesh misses, so their shares, and those of the lowest frequencies, depend on the mesh. The four-phonon rates are sampled at random, so the lifetime and share of a mode that is scattered mostly that way can be far off.", "Tunnelling between branches is in the conductivity, and is left out of the shares of the heat and of the medians.", "An element's sites are numbered in the order in which the structure lists them.", "The heat capacity and the diffusivity too are the vibrations' alone.", "The supercells' electrons are smeared by 0.2 eV, which weakens any anomaly that comes from the Fermi surface.", "Wavevectors q are in the reciprocal axes of the conventional cell.", "The remaining notes are on the crystal's structure and ground state.", "Without a U, r²SCAN+rVV10 can turn an insulating sulfide or selenide with moments into a metal, as r²SCAN did GaV₄S₈ in our tests, though most such metals had no gap in HSE06 either.", "r²SCAN+rVV10 can give a metal moments that are too large, or that the real one lacks, and can choose the wrong order."], "caution": "Some of these results are doubtful; see the notes after them.", "values": {"conductivity_W_per_m_K": 1.3, "conductivity_by_axis_W_per_m_K": {"a": 1.7, "b": 1.7, "c": 0.54}, "isotopically_pure_conductivity_W_per_m_K": 1.3, "conductivity_in_100_nm_grains_W_per_m_K": 1.1, "conductivity_by_axis_within_one_100_nm_grain_W_per_m_K": {"a": 1.4, "b": 1.4, "c": 0.42}, "frequency_below_which_heat_is_carried_in_100_nm_grains_cm-1": {"50%": 44, "90%": 99}, "percent_of_heat_by_the_lowest_three_branches_in_100_nm_grains": 76, "lattice_thermal_diffusivity_mm2_per_s": 0.8, "isochoric_heat_capacity_MJ_per_m3_K": 1.65, "heat_carriers": {"median_free_path_nm": 14, "median_speed_km_per_s": 2.0, "median_lifetime_ps": 6.3, "percent_of_heat_capacity_that_carries_half_the_heat": 1.1}, "heat_carriers_along_the_best_direction": {"median_speed_km_per_s": 1.7, "median_lifetime_ps": 6.1, "percent_of_heat_capacity_that_carries_half_the_heat": 0.71}, "heat_carriers_along_the_worst_direction": {"median_speed_km_per_s": 1.1, "median_lifetime_ps": 12, "percent_of_heat_capacity_that_carries_half_the_heat": 0.22}, "frequency_below_which_heat_is_carried_cm-1": {"50%": 40, "90%": 90}, "percent_of_heat_by_frequency_cm-1": {"0 to 20": 14, "20 to 40": 35, "40 to 60": 29, "60 to 80": 10, "80 to 100": 4, "100 to 120": 2, "120 to 140": 1, "over 140": 5}, "percent_of_heat_by_branch": {"1": 18, "2": 26, "3": 36, "4": 2, "5": 3, "6": 2, "7 to 39": 12}, "modes_that_carry_the_most_heat": [{"branch": 3, "at": "q = (1/9, 0, 0)", "equivalent_wavevectors": 6, "frequency_cm-1": 26, "speed_km_per_s": 4.3, "lifetime_ps": 24, "percent_of_heat": 7.8}, {"branch": 3, "at": "q = (1/9, 0, 1/3)", "equivalent_wavevectors": 6, "frequency_cm-1": 27, "speed_km_per_s": 3.7, "lifetime_ps": 18, "percent_of_heat": 3.7}, {"branch": 2, "at": "q = (1/9, 0, 0)", "equivalent_wavevectors": 6, "frequency_cm-1": 15, "speed_km_per_s": 2.5, "lifetime_ps": 31, "percent_of_heat": 3.6}, {"branch": 3, "at": "q = (1/9, 1/9, 1/3)", "equivalent_wavevectors": 12, "frequency_cm-1": 44, "speed_km_per_s": 3.6, "lifetime_ps": 7.8, "percent_of_heat": 2.5}, {"branch": 3, "at": "q = (1/9, 1/9, 0)", "equivalent_wavevectors": 6, "frequency_cm-1": 44, "speed_km_per_s": 4.0, "lifetime_ps": 10, "percent_of_heat": 2.0}, {"branch": 3, "at": "q = (0, 0, 1/3)", "equivalent_wavevectors": 2, "frequency_cm-1": 15, "speed_km_per_s": 2.8, "lifetime_ps": 50, "percent_of_heat": 2.0}, {"branch": 3, "at": "q = (0, 1/9, 1/3)", "equivalent_wavevectors": 6, "frequency_cm-1": 30, "speed_km_per_s": 3.7, "lifetime_ps": 9.8, "percent_of_heat": 2.0}, {"branch": 3, "at": "q = (2/9, 0, 0)", "equivalent_wavevectors": 6, "frequency_cm-1": 51, "speed_km_per_s": 3.8, "lifetime_ps": 9.8, "percent_of_heat": 1.6}], "heat_capacity_weighted_anharmonic_linewidth_percent_of_frequency": 4.4, "cubic_forces_at_classical_thermal_displacements_percent_of_harmonic": 29, "four_phonon_percent_of_heat_carrying_phonons_scattering": 16, "tunnelling_percent_of_conductivity": 15}, "structure": {"cell": {"a": 7.122, "c": 21.967}, "sites": [["Sr", "3a", 0, 0, 0], ["Cr", "3b", 0, 0, 0.5], ["Cr", "9d", 0.5, 0, 0.5], ["Se", "6c", 0, 0, 0.2334], ["Se", "18h", 0.1642, 0.8358, 0.5656]], "relaxed_in": "r²SCAN+rVV10", "starting_structure": "a calculated one from the Alexandria database"}, "ground_state": {"method": "r²SCAN+rVV10", "program": "dft", "energy_above_hull_meV_per_atom": 42, "magnetic_order": "ferromagnetic", "kind_of_order_is_decided_in_this_method": false}, "notes_on_the_results": {"notes": ["In r²SCAN+rVV10 the crystal has no gap, or one of under 0.1 eV. Heat that electrons carry, which is most of a good metal's, is left out, and so is their scattering of phonons. In our test, InAs, InSb and black phosphorus, whose calculated gaps are under 0.1 eV, came within 13% of their measured conductivities. Cu, TiC and θ-TaN came within 15% of the lattice's part in published calculations that have that scattering, but W was 4 times as high. Al was about 2 to 3.5 times as high as published even without it. TiN, HfN, TaC and NbC, which were checked for their high values, were 4 to 9 times as high as published lattice parts.", "The conductivity would be 18% higher without four-phonon scattering, and unchanged in the relaxation-time approximation.", "Our own correction for the longest sound waves, which phono3py's mesh samples poorly, gives 10% of the conductivity.", "The grains' walls are taken to scatter every phonon. The conductivity in grains includes 0.19 W/(m K) of tunnelling, which was calculated again with the walls' scattering added to the modes' widths. The values by axis within one grain include tunnelling.", "Tunnelling isn't calculated again for the mean values without four-phonon scattering and with one isotope of each element, but is held at 0.19 W/(m K).", "By the fitted force constants, the lowest optical mode at Γ is 62 cm⁻¹, with 61% of its kinetic energy on Sr and 31% on Se (21% on Se2 and 10% on Se1); and the lowest mode of the waves that double the cell, at q = (0, 0, 3/2), is 24 cm⁻¹, moving the atoms mostly perpendicular to c, with 75% of its kinetic energy on Se (52% on Se2 and 24% on Se1) and 25% on Cr (21% on Cr2). Under 40 cm⁻¹ the fit can be off by tens of cm⁻¹, and can hide a weak instability. A mode can be low because its atoms are heavy, so these shares needn't show which atom is held most loosely.", "At 600 K its phonons are strongly damped. Heat then also shifts their frequencies, which is left out, and can change the value by a third or more.", "A separate calculation of its harmonic spectrum, by frozen waves, found no imaginary mode at its own wavevectors.", "The remaining notes are on the crystal's structure and ground state.", "The magnetic order is undecided, since the lowest states are too close to rank with confidence."]}, "run_times": {"this_property": ["Drawing of randomly displaced supercells: 2 s on 4 vCPUs (AMD EPYC).", "r²SCAN+rVV10 single point, 92 runs (spin-polarised): from 46 s (39 atoms, 18 k-points) to 4.1 min (65 atoms, 32 k-points) on 16 vCPUs (AMD EPYC), summing to 2.6 h.", "phono3py and FourPhonon, phonon Boltzmann transport with three-phonon scattering and randomly sampled four-phonon processes, after a fit of force constants to given forces (13 atoms, 729 three-phonon q-points): 4.3 min on 16 vCPUs (AMD EPYC).", "Together these used 43 vCPU-hours."]}}